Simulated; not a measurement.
{"formula": "Rb2Ag2PuTe4", "space_group": "C2/m", "property": "orbital make-up of the electronic states", "method": {"name": "r²SCAN+rVV10, with Löwdin's projections of the states", "program": "our DFT code", "known_error": "In our tests on 61 crystals, our DFT code and VASP agreed within 0.05 eV on a centre and 1 point on a share nine times in ten, but another choice of orbitals often changes a share by 10 to 60% of itself, and typically moves a centre by 0.1 eV, or by 0.3 for an early metal's d and 0.7 for a metal's p."}, "notes": ["Our DFT code projects the states on free atoms' orbitals, made orthogonal by Löwdin's method, and our own script averages over energy, so counts and shares are approximate.", "A shell's centre is the mean energy of the middle 80% of its filled states, over all its element's atoms, and its marks are the means around their 10% and 90% points. Its count includes its share of the bonds, so a formally empty shell has one too.", "Energies are from the valence-band top, and states are counted down to −12 eV, or −17 for Rb 4p, Pu 6d, Te 5s and Te 5p. A shell may have gaps between its marks, so its centre is a mean and needn't be a level. Weight in a distant band can pull a mark far out, and the centre too.", "In reality the 5f states of Pu are much changed by spin–orbit coupling and by correlation, which are left out, so their figures are only a rough guide.", "The shares of the highest filled and the lowest empty state are means over any states that are degenerate with them. Those within 0.3 eV can differ, since a flatter band nearby can outweigh that state.", "The rest of the states lies in shells that aren't named, such as most elements' outer s, or in no orbital, as between the atoms. Most metals' empty p shells aren't projected on, so their neighbours' counts and shares take in part of that weight.", "The d shell of Pu is wide enough to take in part of the neighbours' states, so its weight in the filled states can be too high.", "These states are calculated without spin–orbit coupling, which would split Rb 4p and Te 5p, and could mix or swap the make-up of the band edges.", "The remaining notes are on the crystal's structure and ground state.", "A partly filled 5f shell has several states in r²SCAN, and a calculation can end in one that is up to 0.1 eV per atom above the lowest, with another gap and another ranking of the magnetic orders.", "The ground state's band edges weren't searched for again with spin–orbit coupling, so its gap with that may be too wide. The ground state's two gaps alone don't show whether spin–orbit coupling has inverted the bands.", "r²SCAN+rVV10 can choose the wrong magnetic order, or give one to a crystal that really has none."], "caution": "The crystal's structure or ground state is in some doubt; see the notes after the results.", "values": {"filled_shells": {"Rb 4p": {"electrons_per_atom": 6.0, "centre_eV": -11.37, "lower_mark_eV": -11.6, "upper_mark_eV": -10.9}, "Ag 4d": {"electrons_per_atom": 9.9, "centre_eV": -4.02, "lower_mark_eV": -4.6, "upper_mark_eV": -2.4}, "Pu 6d": {"electrons_per_atom": 2.4, "centre_eV": null, "lower_mark_eV": null, "upper_mark_eV": -1.2}, "Pu 5f": {"electrons_per_atom": 5.2, "centre_eV": -1.38, "lower_mark_eV": -2.0, "upper_mark_eV": -0.5}, "Te 5s": {"electrons_per_atom": 1.7, "centre_eV": -10.55, "lower_mark_eV": -11.4, "upper_mark_eV": -8.6}, "Te 5p": {"electrons_per_atom": 4.7, "centre_eV": -1.98, "lower_mark_eV": -4.1, "upper_mark_eV": -0.6}}, "shares_within_0.3_eV_of_the_valence_band_top_percent": {"Te 5p": 52, "Pu 5f": 32, "Ag 4d": 11, "Pu 6d": 3, "the rest": 2}, "shares_within_0.3_eV_of_the_conduction_band_bottom_percent": {"Pu 5f": 69, "Te 5p": 25, "Ag 4d": 2, "Pu 6d": 1, "Te 5s": 1, "the rest": 2}, "shares_of_the_highest_filled_state_percent": {"Te 5p": 71, "Ag 4d": 17, "Pu 6d": 11, "the rest": 1}, "shares_of_the_lowest_empty_state_percent": {"Pu 5f": 81, "Te 5p": 15, "Ag 4d": 1, "Te 5s": 1, "the rest": 2}}, "structure": {"cell": {"a": 16.35, "b": 4.493, "c": 8.587, "beta": 109.59}, "sites": [["Rb", "4i", 0.133, 0, 0.5707], ["Ag", "4i", 0.3163, 0, 0.0151], ["Pu", "2a", 0, 0, 0], ["Te", "4i", 0.1956, 0, 0.1942], ["Te", "4i", 0.4868, 0, 0.2389]], "relaxed_in": "r²SCAN+rVV10", "starting_structure": "a calculated one from the Alexandria database"}, "ground_state": {"method": "r²SCAN+rVV10", "program": "our DFT code", "energy_above_hull_meV_per_atom": 0, "magnetic_order": "antiferromagnetic"}, "notes_on_the_results": {"notes": ["Part of Pu 6d lies far down, among the s bands, which pull its lower mark down to −10.6 eV, and can pull its centre too, which comes out at −3.59 eV, so neither is given as a value.", "The highest energy at which Rb 4p holds most of the states is −11.16 eV, with no empty range between that and the next filled states.", "The remaining notes are on the crystal's structure and ground state.", "The ground state's moments on plutonium are the spins alone, without the orbital moments that spin–orbit coupling brings. The real moments on plutonium, and their order, may be quite different, or they may vanish.", "In r²SCAN+rVV10, a gap as narrow as this crystal's is often half the real one, or less."]}, "run_times": {"this_property": ["Our DFT code, r²SCAN+rVV10 single point with density of states (18 atoms, 4×4×4 k-mesh, 448-point k-mesh for the density of states, spin-polarised): 7.1 min on 16 vCPUs (AMD EPYC)."]}}